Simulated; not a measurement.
{"formula": "CsDyZnTe3", "space_group": "Cmcm", "property": "relaxed structure and ground state", "method": {"name": "RPBE", "program": "our DFT code", "in_general": "The crystal is relaxed with density functional theory in our DFT code, a plane-wave PAW code, using RPBE, a GGA functional, with spin. DFT starts from a learned potential's guess (PET-MAD or PET-OMat) where that lies near the starting structure, and from the starting structure too where the guess goes far. A few collinear magnetic orders are tried wherever a moment survives, and the relaxation keeps the starting symmetry unless such an order lowers it. All this is at 0 K, for perfectly ordered crystals, without zero-point energy, spin–orbit coupling, a Hubbard U or long-range dispersion forces.", "caveats": ["Holding 4f in the core can leave false steps in formation energy against La and Lu, which keep it in the valence. We haven't measured them in RPBE. A frozen 4f shell overstates the lanthanides' contraction. In our r²SCAN tests against measured cells, insulators' volumes were typically 2% too large with Pr or Nd and 1 to 2% too small with Dy to Tm, against 0.5% too large with Y, La or Lu.", "Spin–orbit coupling, which is left out, may narrow this gap. In our tests on 257 tellurides, pooled over methods from PBE and r²SCAN to hybrids and G₀W₀, it took 0.2 eV off the gap in the median, and up to 0.6.", "Our PAW files hold the 4f electrons of Dy in the core, as those of a trivalent ion, so its 4f moments and levels are left out unless a method treats that shell by name."]}, "notes": ["Dy is calculated as trivalent, with its 4f electrons held in the core, so their moment and levels are left out. Its PAW file is pslibrary's, regenerated by Quantum ESPRESSO 7.5's atomic code with an added f projector that was set by agreement with VASP.", "Holding 4f in the core can leave false steps in formation energy against La and Lu, which keep it in the valence. We haven't measured them in RPBE. A frozen 4f shell overstates the lanthanides' contraction. In our r²SCAN tests against measured cells, insulators' volumes were typically 2% too large with Pr or Nd and 1 to 2% too small with Dy to Tm, against 0.5% too large with Y, La or Lu."], "values": {"volume_Å3_per_atom": 40.29, "density_g_per_cm3": 5.11, "formation_energy_eV_per_atom": -1.117, "band_gap_eV": 1.54, "least_direct_gap_eV": 1.54, "magnetic_order_without_4f_moments": "none"}, "structure": {"cell": {"a": 4.518, "b": 17.937, "c": 11.933}, "sites": [["Cs", "4c", 0, 0.2505, 0.25], ["Dy", "4a", 0, 0, 0], ["Zn", "4c", 0, 0.5335, 0.25], ["Te", "4c", 0, 0.941, 0.25], ["Te", "8f", 0, 0.3862, 0.5603]], "relaxed_in": "RPBE", "starting_structure": "a measured one from the Crystallography Open Database", "before_relaxation": {"space_group": "Cmcm", "cell": {"a": 4.384, "b": 16.709, "c": 11.619}, "sites": [["Cs", "4c", 0, 0.2558, 0.25], ["Dy", "4a", 0, 0, 0], ["Zn", "4c", 0, 0.5395, 0.25], ["Te", "4c", 0, 0.9411, 0.25], ["Te", "8f", 0, 0.3773, 0.5566]]}}, "measured": ["Measured at 153 K: a = 4.384 Å, b = 16.709 Å and c = 11.619 Å (Yao et al., Inorganic Chemistry, 2004; COD 4312033). The relaxed volume is 13.6% larger. In the measured cell, the relaxed fractional coordinates put every atom within 0.16 Å of its measured place."], "notes_on_the_results": {"notes": ["Relaxed CsDyZnTe₃: space group Cmcm, 12 atoms in the primitive cell, 40.29 Å³ per atom, 5.11 g/cm³", "Neighbours: Cs has 8 Te (4 at 4.03, 2 at 4.10 and 2 at 4.43 Å). Dy has 6 Te (4 at 3.13 and 2 at 3.17 Å) [DyTe₆ octahedron]. Zn has 4 Te (2 at 2.68 and 2 at 2.80 Å) [ZnTe₄ tetrahedron, angles 107 to 115°]. Te1 has 2 Zn at 2.80 Å (107° apart), 2 Dy at 3.17 Å and 2 Cs at 4.10 Å. Te2 has 1 Zn at 2.68 Å, 2 Dy at 3.13 Å and 3 Cs (2 at 4.03 and 1 at 4.43 Å). The shortest Dy–Zn distance is 3.79 Å.", "Formation energy: −1.117 eV per atom, from bcc Cs (space group Im-3m), hcp Dy (space group P6_3/mmc), hcp Zn (space group P6_3/mmc) and trigonal Te (space group P3_121).", "Magnetism: no moments survive from a start with parallel spins. Dy's 4f moment is left out, since its 4f electrons are held in the core.", "Band gap (RPBE): 1.54 eV, direct, at Γ. Spin–orbit coupling, which is left out, may narrow this gap. In our tests on 257 tellurides, pooled over methods from PBE and r²SCAN to hybrids and G₀W₀, it took 0.2 eV off the gap in the median, and up to 0.6."]}, "run_times": {"this_calculation": ["Our DFT code, RPBE single point (12 atoms, 24 k-points, spin-polarised): 50 s on 4 vCPUs (Intel Xeon).", "Our DFT code, RPBE relaxation (12 atoms, 24 k-points, 11 steps): 3.4 min on 4 vCPUs (Intel Xeon).", "Our DFT code, RPBE relaxation (12 atoms, 96 k-points, 2 steps): 19 s on 16 vCPUs (Intel Xeon).", "Our DFT code, RPBE single point with band energies, 2 runs (12 atoms, 24 k-points): 21 s (bands at 4 k-points) and 45 s (bands at 48 k-points) on 4 vCPUs (Intel Xeon).", "Together these used 26 vCPU-minutes."]}}